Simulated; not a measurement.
{"formula": "CoZr6Br15", "space_group": "Im-3m", "property": "relaxed structure and formation energy", "method": {"name": "r²SCAN+rVV10", "program": "dft"}, "notes": ["A learned potential took the relaxation's first steps, and DFT finished it. No distortion of lower symmetry was looked for, except any that an order of spins or orbitals brings, so the crystal may be unstable against one.", "The hull is built from a list of measured and predicted phases of these elements, in the same method. Most of those were relaxed by a learned potential and then loosely by DFT, which in a few left the potential's cell as it was.", "In our tests the cohesive energies of 22 transition metals missed by 0.4 eV per atom on average, and a compound carries its elements' errors in proportion.", "A label such as Br1 counts that element's sites, in the structure's order.", "Our list of phases has no other structure of this formula, so none was compared.", "The gap of a halide in r²SCAN+rVV10 is typically 25 to 35% too narrow, by our tests."], "structure": {"cell": {"a": 10.667}, "sites": [["Co", "2a", 0, 0, 0], ["Zr", "12e", 0.2324, 0, 0], ["Br", "6b", 0, 0.5, 0.5], ["Br", "24h", 0, 0.2506, 0.2506]], "relaxed_in": "r²SCAN+rVV10", "before_relaxation": {"source": "a guess, made by putting other elements into another crystal's structure, and relaxing or resizing it with learned potentials", "space_group": "Im-3m", "cell": {"a": 10.869}, "sites": [["Co", "2a", 0, 0, 0], ["Zr", "12e", 0.229, 0, 0], ["Br", "6b", 0, 0.5, 0.5], ["Br", "24h", 0, 0.2468, 0.2468]]}}, "values": {"formation_energy_eV_per_atom": -1.546, "energy_above_hull_meV_per_atom": 0, "cohesive_energy_eV_per_atom": 4.41, "band_gap_eV": 1.21, "gap_is_direct": true, "least_direct_gap_eV": 1.21, "density_g_per_cm3": 4.94, "volume_Å3_per_atom": 27.58, "magnetic_order": "none", "dimensions_of_bonding": 3, "is_polar": false, "nearest_neighbours_Å": {"Co–Zr": 2.48, "Zr–Br": 2.68}, "neighbours": {"Co": "6 Zr at 2.48 Å [octahedron]", "Zr": "1 Co at 2.48 Å and 5 Br (4 at 2.68 and 1 at 2.85 Å)", "Br1": "2 Zr at 2.85 Å (180° apart)", "Br2": "2 Zr at 2.68 Å (82° apart)"}, "shortest_distances_of_other_pairs_Å": {"Zr–Zr": 3.51}, "lowest_mixture_of_other_formulas": [{"formula": "ZrBr3", "space_group": "Pmmn", "share_of_atoms": 0.545, "formation_energy_eV_per_atom": -1.587}, {"formula": "ZrBr2", "space_group": "R3m", "share_of_atoms": 0.409, "formation_energy_eV_per_atom": -1.515, "structure_is_from": "our own calculations"}, {"formula": "Co", "share_of_atoms": 0.045}], "energy_above_that_mixture_meV_per_atom": -61}, "notes_on_the_results": {"notes": ["Through its 5 Br, Zr shares corners with 5 Zr (Zr–Br–Zr 82 to 180°). That count leaves out Co.", "The formation energy is relative to ferromagnetic fcc Co (lower in r²SCAN+rVV10 than its usual form), ω-Zr (lower in r²SCAN+rVV10 than its usual form) and solid Br₂.", "The relaxed crystal is itself among the listed phases, one built by analogy with a form of CoZr₆Cl₁₅.", "No lower state came from starting with parallel or opposed spins.", "The band gap is direct, at Γ."], "on_the_method": {"known_error": "On compounds with a large volume per atom in our tests, it missed measured formation enthalpies by 0.06 eV per atom and volumes by 1.7% on average. Its competing phases and elements may have used any of our builds. Put on one zero, their energies agreed within 0.13 meV per atom in nine of ten, but about one magnetic run in fifty ended in another state."}}, "run_times": {"relaxation_and_ground_state": ["The learned potential PET-OMat, first guess at the structure, which DFT may not use (22 atoms): 11 s on 4 vCPUs (Intel Xeon).", "r²SCAN+rVV10 single point, 3 runs (22 atoms): from 9 s (3×3×3 k-mesh, light settings) to 31 s (3×3×3 k-mesh, spin-polarised) on 4 vCPUs (Intel Xeon), summing to 58 s.", "r²SCAN+rVV10 single point, 3 runs (spin-polarised, light settings): from 6 s (22 atoms, 4×4×4 k-mesh) to 41 s (44 atoms, 32 k-points) on 16 vCPUs, summing to 72 s.", "r²SCAN+rVV10 relaxation (22 atoms, 3×3×3 k-mesh, 6 steps): 9 s on 16 vCPUs (AMD EPYC).", "r²SCAN+rVV10 single point with band energies (22 atoms, 3×3×3 k-mesh, bands at 22 k-points): 18 s on 16 vCPUs (Intel Xeon).", "r²SCAN+rVV10 single point with band energies (22 atoms, 3×3×3 k-mesh, bands at 2 k-points): 13 s on 4 vCPUs (Intel Xeon).", "Together these used 32 vCPU-minutes."]}}